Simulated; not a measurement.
{"formula": "LiScO2", "space_group": "I4_1/amd", "property": "point defect", "of": {"defect": "Pr on Li's site"}, "method": {"name": "HSE06 supercell at one k-point, with the atoms held where r²SCAN left them after a search in PBEsol, and corrected for its size, with the 4f electrons of Pr held in the core, as many as Pr³⁺ has", "program": "VASP 6.6.1, with our DFT code for the band gap and the permittivities, and pydefect 0.10.1 for the correction", "known_error": "This sort of defect wasn't checked systematically, but donors' levels deeper than 0.1 eV were 0.3 eV from measured ones on average, and anion vacancies' 0.5 eV; any level at which the 4f shell of Pr gains or loses an electron is missing, and so is any charge that needs one."}, "notes": ["Charges from +2 to −4 were calculated, in a supercell of 96 atoms whose images lie 10.0 Å apart. There, at one mean-value k-point, away from Γ, VASP relaxed 29 defect structures with PBEsol, and then, with r²SCAN, the best at each charge that the defect held. A relaxation stops, often at its first step in the second functional, once it is predicted to gain under 4 meV more in the first or 8 meV in the second, and that gain is counted. One that runs out of steps may have up to 50 meV left. The size correction (after Kumagai and Oba) uses a static permittivity of 17 to 35 by axis.", "Only the nearest neighbours are listed, so longer bonds may be left out.", "The remaining notes are on the crystal's structure and ground state.", "The gap in r²SCAN is typically 20 to 30% too narrow, by our tests."], "caution": "Some of these results are doubtful; see the notes after them.", "structure": {"origin_choice": 2, "cell": {"a": 4.18, "c": 9.277}, "sites": [["Li", "4a", 0, 0.75, 0.125], ["Sc", "4b", 0, 0.25, 0.375], ["O", "8e", 0, 0.25, 0.1461]], "relaxed_in": "r²SCAN", "starting_structure": "a calculated one from the Materials Project"}, "values": {"host_band_gap_eV": 5.75, "stable_charges": [2, 1, 0, -1, -2], "transition_levels": [{"charges": "+2/+1", "above_valence_band_eV": 4.58, "below_conduction_band_eV": 1.17}, {"charges": "+1/0", "above_valence_band_eV": 4.98, "below_conduction_band_eV": 0.77}, {"charges": "0/-1", "above_valence_band_eV": 5.36, "below_conduction_band_eV": 0.4}, {"charges": "-1/-2", "above_valence_band_eV": 5.63, "below_conduction_band_eV": 0.13}]}, "ground_state": {"method": "r²SCAN", "program": "our DFT code", "energy_above_hull_meV_per_atom": 0, "magnetic_order": "none"}, "notes_on_the_results": {"notes": ["VASP then ran HSE06 on seven of the defect's structures and on the perfect cell, with the atoms held. Those are the states that were stable in r²SCAN or might become so, and the hybrid hasn't tested any other charge. The valence-band top is the perfect cell's highest level, moved by r²SCAN's step from its k-point to the true top, and the gap of 5.8 eV is HSE06's by our DFT code.", "As the Fermi level rises through the gap, the defect's charge goes from +2 to +1, then 0, then −1, then −2. (+2/+1) lies 4.58 eV above the valence-band top and 1.17 eV below the conduction-band bottom. (+1/0) lies 4.98 eV above the valence-band top and 0.77 eV below the conduction-band bottom. (0/−1) lies 5.36 eV above the valence-band top and 0.40 eV below the conduction-band bottom. (−1/−2) lies 5.63 eV above the valence-band top and 0.13 eV below the conduction-band bottom.", "Counting from the valence-band top, the study from r²SCAN's energies, in the same gap, has (+2/+1) at 4.49 eV; (+1/0) at 4.86 eV; (0/−1) at 5.18 eV; (−1/−2) at 5.38 eV; (−2/−3) at 5.58 eV; (−3/−4) at 5.68 eV.", "At a charge of +2, it has 6 O at 2.29 to 2.46 Å, where Li had 6 O at 2.10 to 2.52 Å. At a charge of +1, with one unpaired electron and 41% of the atoms' spin on one Pr, it has 6 O at 2.33 to 2.46 Å, where Li had 6 O at 2.10 to 2.52 Å. At a charge of 0, it has 6 O at 2.37 to 2.46 Å, where Li had 6 O at 2.10 to 2.52 Å. At a charge of −1, with one unpaired electron and 73% of the atoms' spin on one Pr and two Sc, it has 6 O at 2.37 to 2.58 Å, where Li had 6 O at 2.10 to 2.52 Å. At a charge of −2, it has 6 O at 2.37 to 2.63 Å, where Li had 6 O at 2.10 to 2.52 Å.", "The 4f electrons of Pr are held in the core, so any band edge, level or trapping that they would bring is left out. That near the conduction-band bottom, and at so high a charge, (−1/−2) may not lie in the gap at all, given the error of the correction for the cell's size.", "In r²SCAN another spin lay about as low at a charge of 0 and −2. The hybrid wasn't run with that spin, so such a charge may be more stable than it seems here.", "HSE06 often makes so wide a gap too narrow, by a few tenths of an eV or, in the widest, by over 2 eV, so levels may lie further from one edge or both than is given, and one just inside the true gap may be missed.", "The remaining notes are on the crystal's structure and ground state.", "Learned potentials relaxed some other structures of this formula and put them higher, and DFT didn't calculate them, so one may still be lower."]}, "run_times": {"this_property": ["Our DFT code, r²SCAN single point (8 atoms, 128 k-points): 4 s on 4 vCPUs (Intel Xeon 6975P-C).", "Our DFT code, HSE06 single point with band energies (8 atoms, 75 k-points, bands at 2 k-points): 14 s on 16 vCPUs (Intel Xeon).", "Our DFT code, r²SCAN single point with band energies (8 atoms, 245 k-points, bands at 4 k-points): 10 s on 4 vCPUs (Intel Xeon).", "Our DFT code, r²SCAN DFPT Γ-point phonons, permittivity and Born charges with their ground state (8 atoms, 128 k-points, further k-points of its own for the field's response): 22 s on 4 vCPUs (AMD EPYC).", "pydefect, finite-size charge corrections, 37 runs: 1 to 4 s each on 4 vCPUs (AMD EPYC), summing to 1.8 min.", "Its runs, timed or not, include those on the perfect crystal, and the semilocal search for the defect's structures."]}}